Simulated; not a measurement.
{"formula": "Zn2MnNpO6", "space_group": "R-3", "property": "band gap", "method": {"name": "HSE06, without phonons or spin–orbit coupling", "program": "dft", "known_error": "We have no test on such magnets, and in our tests on four magnetic dioxides of actinides HSE06 missed the measured gap by 0.3 eV on average."}, "notes": ["The least direct gap is taken within one spin.", "Spin–orbit coupling, which is left out, splits a partly filled f shell, and may change this gap markedly.", "Coordinates of k are in the reciprocal axes of the conventional cell.", "The remaining notes are on the crystal's structure and ground state.", "A partly filled 5f shell has several states in r²SCAN, and a calculation can end in one that is up to 0.1 eV per atom above the lowest, with another gap and another ranking of the magnetic orders.", "The ground state's moments on neptunium are the spins alone, without the orbital moments that spin–orbit coupling brings. The real moments on neptunium, and their order, may be quite different, or they may vanish.", "r²SCAN puts the filled 5f levels of neptunium too high and the empty ones too low, so the real gap may be much wider than r²SCAN's, as it was by 1.5 to 2 eV in our tests of three dioxides.", "r²SCAN+U can choose the wrong magnetic order, or give one to a crystal that really has none."], "values": {"band_gap_eV": 1.51, "gap_type": "indirect", "valence_top_at": "zone-boundary point k = (0, 0.5, 1)", "conduction_bottom_at": "zone-boundary point k = (0, 0, 1.5)", "least_direct_gap_eV": 1.79, "least_direct_gap_at": "zone-boundary point k = (0, 0.5, 1)", "band_gap_with_spin_orbit_eV": null, "sizes_of_the_largest_moments_within_atomic_spheres_μB": {"Mn": 4.14, "Np": 1.32}}, "structure": {"cell": {"a": 5.326, "c": 14.662}, "sites": [["Zn", "6c", 0, 0, 0.2861], ["Mn", "3a", 0, 0, 0], ["Np", "3b", 0, 0, 0.5], ["O", "18f", 0.0125, 0.3141, 0.5882]], "relaxed_in": "r²SCAN+U (U = 1.7 eV on Mn)", "starting_structure": "a calculated one from the Alexandria database"}, "ground_state": {"method": "r²SCAN+U", "program": "dft", "energy_above_hull_meV_per_atom": 73, "band_gap_eV": 0.79, "band_gap_with_spin_orbit_eV": 0.79, "magnetic_order": "ferromagnetic"}, "notes_on_the_results": {"notes": ["Both edges belong to the majority spin.", "HSE06 with spin–orbit coupling isn't set up here for magnets. The change that the coupling makes in r²SCAN+U would leave a gap of 1.51 eV, but what it does to this partly filled shell there needn't hold in HSE06."]}, "run_times": {"this_property": ["HSE06 single point, 2 runs (10 atoms, 4×4×4 k-mesh, spin-polarised): 59 to 77 s each on 16 vCPUs (Intel Xeon).", "PBEsol+U single point, 2 runs (10 atoms, 25 k-points, spin-polarised): 7 to 9 s each on 4 vCPUs (Intel Xeon).", "PBEsol+U search for the lowest filling of the orbitals (10 atoms, 25 k-points, spin-polarised, light settings): 2.0 min on 4 vCPUs (Intel Xeon).", "Together these used 46 vCPU-minutes."]}}